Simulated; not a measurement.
{"formula": "CrFe2Ni2", "space_group": "P-1", "property": "relaxed structure and formation energy", "method": {"name": "r²SCAN", "program": "dft", "known_error": "On magnetic metals in our tests, it missed measured formation enthalpies by 0.08 eV per atom and volumes by 2% on average. Its competing phases and elements may have used any of our builds. Put on one zero, their energies agreed within 0.13 meV per atom in nine of ten, but about one magnetic run in fifty ended in another state."}, "notes": ["A learned potential took the relaxation's first steps, and DFT finished it. No distortion of lower symmetry was looked for, except any that an order of spins or orbitals brings, so the crystal may be unstable against one.", "The hull is built from a list of measured and predicted phases of these elements, in the same method. Most of those were relaxed by a learned potential and then loosely by DFT, which in a few left the potential's cell as it was.", "In our tests the cohesive energies of 22 transition metals missed by 0.4 eV per atom on average, and a compound carries its elements' errors in proportion.", "The states at the Fermi level are averaged over about 0.1 eV.", "A label such as Fe1 counts that element's sites, in the structure's order.", "The formation energy is relative to antiferromagnetic bcc Cr, ferromagnetic bcc Fe and ferromagnetic fcc Ni.", "Our list of phases has no other structure of this formula, so none was compared.", "r²SCAN puts the magnetic metals Cr, Fe and Co too low in energy beside many of their compounds, so one that has been made can seem unstable, most of all where that element is among its competing phases. In our tests, the formation energies of CoSb, Co₂P, Zr₂Co, HfCo₂, FeGe, FeSi and Cr₃Si lay about 0.1 to 0.2 eV per atom above measured ones, but those of Pt's alloys with Cr or Fe (CrPt₃, FePt, FePt₃ and Fe₃Pt) lay about as far below.", "r²SCAN can give a metal moments that are too large, or that the real one lacks, and can choose the wrong order."], "structure": {"cell": {"a": 4.411, "b": 4.399, "c": 6.695, "alpha": 108.76, "beta": 102.15, "gamma": 99.68}, "sites": [["Cr", "2i", 0.2484, 0.5033, 0.2503], ["Fe", "2i", 0.0578, 0.1028, 0.8537], ["Fe", "2i", 0.1639, 0.3032, 0.5554], ["Ni", "2i", 0.3549, 0.708, 0.9511], ["Ni", "2i", 0.4442, 0.9011, 0.6521]], "relaxed_in": "r²SCAN", "before_relaxation": {"source": "a calculated one from the Alexandria database", "space_group": "P-1", "cell": {"a": 4.39, "b": 4.393, "c": 6.606, "alpha": 108.34, "beta": 102.68, "gamma": 99.93}, "sites": [["Cr", "2i", 0.2465, 0.4999, 0.2527], ["Fe", "2i", 0.0523, 0.1029, 0.8511], ["Fe", "2i", 0.1616, 0.3043, 0.5547], ["Ni", "2i", 0.3551, 0.7034, 0.9519], ["Ni", "2i", 0.447, 0.9019, 0.6504]]}}, "values": {"formation_energy_eV_per_atom": 0.056, "energy_above_hull_meV_per_atom": 140, "cohesive_energy_eV_per_atom": 4.37, "band_gap_eV": 0.0, "states_at_fermi_level_per_eV_per_atom": 0.86, "unenhanced_sommerfeld_coefficient_mJ_per_K2_per_mol_of_atoms": 2.02, "density_g_per_cm3": 8.03, "volume_Å3_per_atom": 11.63, "magnetic_order": "ferrimagnetic", "kind_of_order_is_decided_in_this_method": true, "net_moment_μB_per_formula_unit": 3.62, "dimensions_of_bonding": 3, "is_polar": false, "nearest_neighbours_Å": {"Ni–Ni": 2.48, "Fe–Ni": 2.49, "Cr–Fe": 2.5}, "neighbours": {"Cr": "6 Fe at 2.50 to 2.57 Å and 6 Ni at 2.54 to 2.57 Å [cuboctahedron]", "Fe1": "6 Ni at 2.49 to 2.61 Å, 3 Fe (1 at 2.51, 1 at 2.52 and 1 at 2.60 Å) and 3 Cr (1 at 2.53, 1 at 2.55 and 1 at 2.57 Å) [cuboctahedron]", "Fe2": "5 Ni at 2.49 to 2.60 Å, 3 Cr (1 at 2.50, 1 at 2.54 and 1 at 2.56 Å) and 4 Fe (1 at 2.52, 2 at 2.60 and 1 at 2.62 Å) [cuboctahedron]", "Ni1": "4 Ni at 2.48 to 2.57 Å, 5 Fe at 2.50 to 2.57 Å and 3 Cr (1 at 2.54, 1 at 2.55 and 1 at 2.57 Å) [cuboctahedron]", "Ni2": "3 Ni (1 at 2.49, 1 at 2.52 and 1 at 2.56 Å), 6 Fe at 2.49 to 2.61 Å and 3 Cr (1 at 2.54, 1 at 2.56 and 1 at 2.57 Å) [cuboctahedron]"}, "shortest_distances_of_other_pairs_Å": {"Cr–Cr": 3.59}, "lowest_mixture_of_other_formulas": [{"formula": "FeNi", "space_group": "P4/mmm", "share_of_atoms": 0.8, "formation_energy_eV_per_atom": -0.105, "structure_is_from": "the Materials Project"}, {"formula": "Cr", "share_of_atoms": 0.2}], "energy_above_that_mixture_meV_per_atom": 140}, "run_times": {"relaxation_and_ground_state": ["The learned potential PET-OMat, first guess at the structure, which DFT may not use (10 atoms): 18 s on 4 vCPUs (Intel Xeon).", "r²SCAN single point, with its SCF unconverged (10 atoms, 84 k-points, spin-polarised): 3.5 min on 4 vCPUs (Intel Xeon).", "r²SCAN single point (10 atoms, 84 k-points, spin-polarised): 3.2 min on 16 vCPUs (Intel Xeon).", "r²SCAN relaxation, 3 runs (spin-polarised): from 78 s (10 atoms, 420 k-points, 6 steps) to 5.7 min (20 atoms, 196 k-points, 7 steps) on 16 vCPUs (Intel Xeon), summing to 8.9 min.", "r²SCAN single point, 51 runs: from 20 s (10 atoms, 440 k-points, light settings) to 2.0 min (20 atoms, 240 k-points, spin-polarised, light settings) on 16 vCPUs (Intel Xeon), summing to 47 min.", "r²SCAN single point with band energies, 3 runs (10 atoms, 847 k-points, spin-polarised): from 60 s to 84 s (both of those: bands at 359 k-points) on 16 vCPUs (Intel Xeon), summing to 3.7 min.", "Together these used 17 vCPU-hours."]}}